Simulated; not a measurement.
{"formula": "C2H9BKN", "space_group": "P2_1/c", "property": "self-trapping of a carrier as a small polaron", "of": {"carrier": "electron"}, "method": {"name": "r²SCAN+rVV10 supercell at one k-point, searched from several distortions in PBEsol, with the carrier's self-interaction avoided by taking its energy from an orbital of the distorted, neutral cell and its forces from a run with a twentieth of it", "program": "VASP 6.6.1, with our DFT code for the permittivities", "known_error": "In 34 cases in oxides and halides, of which only three were free holes, it agreed with measurement on whether a carrier traps itself."}, "notes": ["Only a few of the crystal's bonds and sites were distorted, so a trap elsewhere isn't ruled out.", "The remaining notes are on the crystal's structure and ground state.", "The gap in r²SCAN+rVV10 is typically 20 to 30% too narrow, by our tests."], "structure": {"cell": {"a": 10.645, "b": 5.347, "c": 9.373, "beta": 95.32}, "sites": [["K", "4e", 0.1387, 0.0264, 0.1841], ["B", "4e", 0.1524, 0.4984, 0.3454], ["C", "4e", 0.3493, 0.1884, 0.9624], ["C", "4e", 0.3632, 0.5868, 0.2664], ["N", "4e", 0.2856, 0.0976, 0.8294], ["H", "4e", 0.092, 0.1617, 0.905], ["H", "4e", 0.0971, 0.5396, 0.2257], ["H", "4e", 0.1509, 0.6958, 0.4172], ["H", "4e", 0.2925, 0.1671, 0.5081], ["H", "4e", 0.3201, 0.6427, 0.1606], ["H", "4e", 0.3679, 0.039, 0.0438], ["H", "4e", 0.377, 0.7578, 0.3333], ["H", "4e", 0.4413, 0.2296, 0.4459], ["H", "4e", 0.4572, 0.5125, 0.2519]], "relaxed_in": "r²SCAN+rVV10", "starting_structure": "a measured one from the Crystallography Open Database"}, "values": {"trapping_energy_eV": 0.0}, "ground_state": {"method": "r²SCAN+rVV10", "program": "our DFT code", "energy_above_hull_meV_per_atom": 138, "magnetic_order": "none"}, "notes_on_the_results": {"notes": ["The supercell has 112 atoms, and its images lie 10.7 Å apart. In that cell, at one mean-value k-point, away from Γ, VASP relaxed three starting distortions with PBEsol, in which none bound the electron, and then the likeliest of them with r²SCAN+rVV10. In r²SCAN+rVV10, at that k-point, the undistorted cell's lowest empty orbital is 44% on C, 20% on K, 18% on H, 11% on B and 6% on N, counting only what lies within spheres about the atoms, which would miss much of it if it is s-like.", "No self-trapped electron was found. From the likeliest starting structure it spread too far to count as localised in both functionals, even when the forces that it exerts on the atoms were artificially increased. So the trapping energy is given as 0. A large polaron, wider than the cell, isn't ruled out.", "A starting distortion around a single atom was calculated for K, B and C, and for no other element. A lower state may have been missed, since the starting structures covered one of the two sites of C.", "The remaining notes are on the crystal's structure and ground state.", "Its volume ends 7% smaller than in the measured structure from which it began. The calculation leaves out thermal and zero-point expansion."]}, "run_times": {"this_property": ["Our DFT code, r²SCAN single point, 2 runs (56 atoms): 7 s (24 k-points) and 13 s (80 k-points) on 16 vCPUs (AMD EPYC).", "Our DFT code, r²SCAN single point with band energies, 2 runs (56 atoms, 24 k-points): 8 s (bands at 10 k-points) and 13 s (bands at 55 k-points) on 16 vCPUs (AMD EPYC).", "Our DFT code, r²SCAN DFPT Γ-point phonons, permittivity and Born charges with their ground state (56 atoms, 24 k-points, further k-points of its own for the field's response): 1.8 min on 16 vCPUs (Intel Xeon)."]}}